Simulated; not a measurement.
{"formula": "La9Sb5O5", "space_group": "P4/n", "property": "electric field gradients and quadrupole couplings", "method": {"name": "r²SCAN+rVV10", "program": "dft", "known_error": "In our tests on 74 crystals, 83 quadrupole couplings of various elements lay typically 10% from the measured ones, and within 25% four times in five, though small ones can be far off."}, "notes": ["The gradients are for atoms at rest. Vzz is the tensor's principal value of largest size. A coupling is the size of eQVzz/h, for the isotope's tabulated quadrupole moment Q (Stone, IAEA, INDC(NDS)-0833, 2021). A site's number counts its element's sites in the structure's order.", "Spin–orbit coupling is left out, which can move the gradients at and beside Sb. In our tests it moved some heavy elements' by next to nothing, and Bi's in Bi₂Se₃ by over half."], "structure": {"origin_choice": 2, "cell": {"a": 10.423, "c": 9.357}, "sites": [["La", "2c", 0.25, 0.25, 0.169], ["La", "8g", 0.0225, 0.1695, 0.5019], ["La", "8g", 0.0467, 0.6466, 0.1561], ["Sb", "2c", 0.25, 0.25, 0.8085], ["Sb", "8g", 0.0526, 0.6524, 0.7977], ["O", "2c", 0.25, 0.25, 0.4268], ["O", "8g", 0.026, 0.6287, 0.4094]], "relaxed_in": "r²SCAN+rVV10", "starting_structure": "a measured one from the Crystallography Open Database"}, "values": {"sites": {"La1": {"Vzz_1e21_V_per_m2": -10.2, "asymmetry": 0.0, "isotope": "139La", "quadrupole_coupling_size_MHz": 50.6, "highest_NQR_line_MHz": 10.8}, "La2": {"Vzz_1e21_V_per_m2": -20.7, "asymmetry": 0.53, "isotope": "139La", "quadrupole_coupling_size_MHz": 103, "highest_NQR_line_MHz": 21.4}, "La3": {"Vzz_1e21_V_per_m2": -10.1, "asymmetry": 0.27, "isotope": "139La", "quadrupole_coupling_size_MHz": 50.2, "highest_NQR_line_MHz": 10.7}, "Sb1": {"Vzz_1e21_V_per_m2": 1.54, "asymmetry": 0.0, "Vzz_axis": "along c (along its bonds to La and O)", "isotope": "121Sb", "quadrupole_coupling_size_MHz": 20.2, "highest_NQR_line_MHz": 6.05}, "Sb2": {"Vzz_1e21_V_per_m2": 2.14, "asymmetry": 0.28, "Vzz_axis": "towards a neighbouring La", "isotope": "121Sb", "quadrupole_coupling_size_MHz": 28.1, "highest_NQR_line_MHz": 8.29}, "O1": {"Vzz_1e21_V_per_m2": -2.0, "asymmetry": 0.0, "isotope": "17O", "quadrupole_coupling_size_MHz": 1.24, "highest_NQR_line_MHz": 0.371}, "O2": {"Vzz_1e21_V_per_m2": 1.07, "asymmetry": 0.39, "isotope": "17O", "quadrupole_coupling_size_MHz": 0.665, "highest_NQR_line_MHz": 0.194}}}, "ground_state": {"method": "r²SCAN+rVV10", "program": "dft", "energy_above_hull_meV_per_atom": 0, "magnetic_order": "none"}, "notes_on_the_results": {"notes": ["By Löwdin's projections, Sb1's p orbital along the axis of Vzz holds 1.33 electrons, and the two across it 1.31 each on average; Sb2's p orbital along the axis of Vzz holds 1.31 electrons, and the two across it 1.33 each on average. These counts move charge from anions to cations, so they compare only between sites with like neighbours, and to about 0.03 electron. In our tests an imbalance of under 0.2 electron followed the gradient poorly.", "At La1, La2, La3, O1 and O2, a coarser mesh of k-points may change the gradient by up to a quarter, or by 0.04 × 10²¹ V/m² where it is small."]}, "run_times": {"this_property": ["r²SCAN+rVV10 single point with electric field gradients, 2 runs (38 atoms): 39 s (54 k-points) and 43 s (96 k-points) on 16 vCPUs (AMD EPYC).", "r²SCAN+rVV10 single point (38 atoms, 96 k-points): 96 s on 16 vCPUs (AMD EPYC).", "Together these used 47 vCPU-minutes."]}}